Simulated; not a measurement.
{"formula": "MnPd5Ag2", "space_group": "I4/mmm", "property": "Bader charges", "method": {"name": "r²SCAN, with Bader's analysis of the density", "program": "our DFT code", "known_error": "In our tests on over 100 crystals, our DFT code's and VASP's mean charges of an element differed by 0.01 e in the median, and by about 0.3 e at most, in perchlorates, where our DFT code's match a calculation with all the electrons."}, "notes": ["A Bader charge is not an oxidation state: in a salt it's usually smaller, and in an alloy it also counts how the atoms share the space.", "Our own script averages the atoms' charges, and gives any maximum of the density on a bond between two like atoms of a non-metal or metalloid to those atoms.", "Electrons between the atoms, as in an electride, count as an atom's unless the density has a maximum there.", "The remaining notes are on the crystal's structure and ground state.", "r²SCAN can give a metal moments that are too large, or that the real one lacks, and can choose the wrong order."], "caution": "The crystal's structure or ground state is in some doubt; see the notes after the results.", "structure": {"cell": {"a": 3.954, "c": 15.808}, "sites": [["Mn", "2a", 0, 0, 0], ["Pd", "2b", 0, 0, 0.5], ["Pd", "8g", 0, 0.5, 0.1202], ["Ag", "4e", 0, 0, 0.2502]], "relaxed_in": "r²SCAN", "starting_structure": "a calculated one from the Alexandria database"}, "values": {"mean_charges_e": {"Mn": 0.99, "Pd": -0.24, "Ag": 0.11}, "mean_basin_volumes_Å3": {"Mn": 10.8, "Pd": 16.3, "Ag": 15.6}}, "ground_state": {"method": "r²SCAN", "program": "our DFT code", "energy_above_hull_meV_per_atom": 8, "magnetic_order": "ferromagnetic", "kind_of_order_is_decided_in_this_method": false}, "notes_on_the_results": {"notes": ["The remaining notes are on the crystal's structure and ground state.", "The magnetic order is undecided, since the lowest states are too close to rank with confidence."]}, "run_times": {"this_property": ["Our DFT code, r²SCAN single point with Bader charges (8 atoms, 1,600 k-points, spin-polarised): 41 s on 16 vCPUs (AMD EPYC)."]}}